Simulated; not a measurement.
{"formula": "InAl3As4", "space_group": "P-43m", "property": "a dopant's or impurity's charge states, levels and formation energy", "of": {"defect": "Si on In's site"}, "series": ["Guests on In's site in InAl3As4 (P-43m)", "Si on In's site in different crystals"], "results": {"r²SCAN": {"method": {"name": "r²SCAN supercell at one k-point, searched from several starting structures in PBEsol, corrected for its size, and set against HSE06's band edges, with the energies of the states that are stable or nearly so from a larger supercell of 96 atoms", "program": "VASP 6.6.1 for the supercells and the alignment of the band edges, and our DFT code for the host's permittivities, gap in HSE06 and competing phases, with our own scripts for the search, the relaxations and the size correction", "known_error": "As it's run here, 16 levels of single donors were 0.12 eV from measured ones on average, or 39% of their mean depth. It gave no value for 4 more, which may be the harder ones. The tests of the method as it's run here weren't blind: the calculation, and our rules for which values count, were refined after results on those cases had been seen, though nothing was fitted to them. With earlier builds and no larger supercell, a blind test missed our pass mark on 20 donors, whose depths were 0.15 eV from measured ones on average (75% of the mean depth). Formation energies were checked only for 8 interstitial 3d metals in Si, and were 0.43 eV (16%) from measured ones on average, and mostly too low.", "formation_energies": "They are VASP's, all lowered by 0.02 eV, which is our DFT code's difference from it on single points at a charge of +1, each with its own elements. That is because VASP's PAW files here are lighter."}, "values": {"host_band_gap_in_HSE06_eV": 2.15, "stable_charges": [1, -1], "further_charges_may_be_stable": true, "transition_levels": [{"charges": "+1/-1", "above_valence_band_eV": 2.05, "below_conduction_band_eV": 0.1}], "formation_energy_with_fermi_level_at_valence_band_top_eV": {"+1": -0.74, "-1": 3.37}, "formation_energy_with_fermi_level_in_mid_gap_eV": 0.34, "growth_for_these_energies": {"favours_the_defect": "most", "chemical_potentials_from_elements_at_0_K_eV": {"Si": -0.16, "In": -0.69}, "in_equilibrium_with": ["the phases into which the crystal would decompose, in its place", "solid SiAs (structure by analogy)", "solid InAs from the Materials Project"]}}, "bader_charges": {"method": "Bader's partition of r²SCAN's density in our DFT code, on VASP's structures and spins, in units of e. They are usually much smaller than formal charges.", "by_the_cell's_charge": {"+1": {"guest": 1.19, "atom_that_it_replaces": 0.83, "nearest_neighbours": [{"element": "As", "count": 4, "mean_charge": -1.69, "in_the_perfect_crystal": -1.78}]}, "−1": {"guest": 0.53, "atom_that_it_replaces": 0.83, "nearest_neighbours": [{"element": "As", "count": 3, "mean_charge": -1.78, "in_the_perfect_crystal": -1.78}]}}}, "second_code": {"method": "Our DFT code repeated the stable states in r²SCAN as single points on VASP's structures and spins, with its own PAW files and its own energies of the elements. It then searched each for a lower electronic state, with the spin free and the atoms held. The structures, the band edges, any change in a larger supercell and any hydrogen-like estimate are taken from the first calculation, so those aren't checked.", "levels_above_valence_band": {"(+1/−1)": {"VASP_eV": 2.05, "dft_eV": 2.06, "difference_as_percent_of_the_gap": 0.2}}, "formation_energy_from_the_elements_in_mid_gap": {"VASP_eV": 0.89, "dft_eV": 0.87, "difference_as_percent": -2.4}, "search_by_charge": {"+1": "It found no state more than 0.05 eV lower.", "−1": "It found no state more than 0.05 eV lower."}}}, "HSE06": {"method": {"name": "HSE06 supercell at one k-point, with the atoms relaxed from where r²SCAN left them after a search in PBEsol, and corrected for its size, with r²SCAN's changes of energy in a larger supercell of 96 atoms", "program": "Our DFT code, after the semilocal runs in VASP 6.6.1, with our own scripts for the search, the relaxations and the size correction", "known_error": "As it's run here, 19 levels of single donors were 0.10 eV from measured ones on average, or 32% of their mean depth. It gave no value for 1 more, which may be the harder ones. The tests of the method as it's run here weren't blind: the calculation, and our rules for which values count, were refined after results on those cases had been seen, though nothing was fitted to them. With an earlier build of VASP, no larger supercell and the atoms held, a blind test missed our pass mark on 20 donors, whose depths were 0.13 eV from measured ones on average (59% of the mean depth)."}, "values": {"host_band_gap_eV": 2.15, "stable_charges": [1, -1], "further_charges_may_be_stable": true, "transition_levels": [{"charges": "+1/-1", "above_valence_band_eV": 2.04, "below_conduction_band_eV": 0.11}]}}, "DD-RSH-CAM": {"method": {"name": "DD-RSH-CAM supercell at one k-point, with the atoms relaxed from where r²SCAN left them after a search in PBEsol, and corrected for its size, with r²SCAN's changes of energy in a larger supercell of 96 atoms", "program": "Our DFT code, after the semilocal runs in VASP 6.6.1, with our own scripts for the search, the relaxations and the size correction", "known_error": "As it's run here, 20 levels of single donors were 0.15 eV from measured ones on average, or 50% of their mean depth, and mostly too deep. The tests of the method as it's run here weren't blind: the calculation, and our rules for which values count, were refined after results on those cases had been seen, though nothing was fitted to them. With an earlier build of VASP, no larger supercell and the atoms held, a blind test missed our pass mark on 17 donors, whose depths were 0.19 eV from measured ones on average (79% of the mean depth)."}, "values": {"host_band_gap_eV": 2.26, "stable_charges": [1, -1], "further_charges_may_be_stable": true, "transition_levels": [{"charges": "+1/-1", "above_valence_band_eV": 2.11, "below_conduction_band_eV": 0.15}]}}}, "agreement": "The functionals r²SCAN, HSE06 and DD-RSH-CAM agree that this defect can turn positive (a donor level) or negative (an acceptor level), and that it is stable at a charge of +1 and −1. A level counts here however deep it is, and needn't dope the crystal. Further charges may be stable in each. The one level that can be compared is (+1/−1): r²SCAN, HSE06 and DD-RSH-CAM put it 95%, 95% and 93% of the way up their gaps, and differ by 2% of the gap. These results aren't independent: the hybrids start from r²SCAN's structures and spins, or from each other's, and try no other charge, and r²SCAN takes HSE06's band edges.", "formation_energy_from_the_elements_in_mid_gap": {"about": "The guest comes from its element at 0 K, and any atom that it replaces returns to its own, so no compound limits their chemical potentials. The Fermi level is in the middle of HSE06's gap, and each method has its own lowest charge there. The elements have r²SCAN's structures and magnetic orders in each method, but for weak moments and moves worth under 0.05 eV, and any change that r²SCAN found in a larger supercell is added in each. Unless it's noted otherwise, the r²SCAN and rev-vdW-DF2 values are VASP's, shifted by our DFT code's difference from it on single points in r²SCAN. The HSE06 value comes from the same code and supercells as its levels, with no dispersion forces. The rev-vdW-DF2 value comes from single points in VASP on r²SCAN's structures and spins, at each charge within 0.5 eV of the lowest in r²SCAN. HSE06's and rev-vdW-DF2's formation energies haven't been checked against measurements.", "r²SCAN": {"program": "VASP, shifted towards our DFT code", "charge": 1, "energy_eV": 0.87}, "HSE06": {"program": "our DFT code", "charge": 1, "energy_eV": 0.78, "by_charge_with_fermi_level_at_valence_band_top_eV": {"+1": -0.3, "−1": 3.79}}, "rev-vdW-DF2": {"program": "VASP, shifted towards our DFT code", "charge": 1, "energy_eV": 0.51}, "agreement": {"on_the_sign": "they agree", "spread_eV": 0.36, "spread_as_percent_of_the_mean_size": 50}}, "explaining_quantities": {"about": "These are for the first supercell, and the charges that came out stable, except those whose energy is only an estimate. Each functional relaxes from the last one's structure, and stops once it's predicted to gain under 8 meV more (16 in r²SCAN, after its first step), so distances may be a few hundredths of an Å off its own minimum, or still the last one's. One k-point can split bonds that should be equal, by as much as 6% for a soft centre in a narrow gap, and so a splitting of that size doesn't show a real distortion. A guest's move off its site may be false too. Orbitals are Kohn–Sham ones at the supercell's one k-point, which misses the band edges, and count from that functional's own valence-band top with no correction for the cell's charge, so they aren't transition levels. The nearest atoms needn't all be bonded.", "host_band_edges_on_r²SCAN's_structure_with_the_mean_potentials_aligned": {"r²SCAN": {"valence_band_top_eV": 0.0, "conduction_band_bottom_eV": 1.87}, "HSE06": {"valence_band_top_eV": -0.21, "conduction_band_bottom_eV": 1.94}}, "host_static_permittivity_in_r²SCAN_principal_values": [11.2, 11.2, 11.2], "r²SCAN": {"moments_and_shares": "within VASP's atomic spheres", "nearest_atoms_of_the_replaced_atom_Å": {"As": [2.61, 2.61, 2.61, 2.61]}, "by_charge": {"+1": {"no_atom_moved_in_this_functional": true, "nearest_atoms_Å": {"As": [2.39, 2.4, 2.4, 2.4]}, "guest_off_its_site_Å": 0.01, "largest_move_of_a_host_atom_Å": 0.22, "the_cell's_moment_μB": 0, "highest_filled_orbital": {"eV": -0.48, "percent_on_the_guest": 0}, "lowest_empty_orbital": {"eV": 2.03, "percent_on_the_guest": 16}}, "-1": {"nearest_atoms_Å": {"As": [2.41, 2.42, 2.42], "Al": [2.98, 2.99, 3.0]}, "guest_off_its_site_Å": 1.36, "largest_move_of_a_host_atom_Å": 0.26, "the_cell's_moment_μB": 0, "highest_filled_orbital": {"eV": 0.61, "percent_on_the_guest": 32}, "lowest_empty_orbital": {"eV": 2.23, "percent_on_the_guest": 10}}}}, "HSE06": {"moments_and_shares": "Hirshfeld's and Voronoi's, in our DFT code", "nearest_atoms_of_the_replaced_atom_Å": {"As": [2.6, 2.6, 2.6, 2.6]}, "by_charge": {"+1": {"nearest_atoms_Å": {"As": [2.4, 2.4, 2.4, 2.4]}, "guest_off_its_site_Å": 0.02, "largest_move_of_a_host_atom_Å": 0.21, "the_cell's_moment_μB": 0, "highest_filled_orbital": {"eV": -0.53, "percent_on_the_guest": 0}, "lowest_empty_orbital": {"eV": 2.35, "percent_on_the_guest": 7}}, "-1": {"nearest_atoms_Å": {"As": [2.41, 2.41, 2.41], "Al": [2.97, 2.98, 3.0]}, "guest_off_its_site_Å": 1.36, "largest_move_of_a_host_atom_Å": 0.32, "the_cell's_moment_μB": 0, "highest_filled_orbital": {"eV": 0.6, "percent_on_the_guest": 31}, "lowest_empty_orbital": {"eV": 2.54, "percent_on_the_guest": 4}}}}, "DD-RSH-CAM": {"moments_and_shares": "Hirshfeld's and Voronoi's, in our DFT code", "nearest_atoms_of_the_replaced_atom_Å": {"As": [2.61, 2.61, 2.61, 2.61]}, "by_charge": {"+1": {"no_atom_moved_in_this_functional": true, "nearest_atoms_Å": {"As": [2.39, 2.4, 2.4, 2.4]}, "guest_off_its_site_Å": 0.01, "largest_move_of_a_host_atom_Å": 0.22, "the_cell's_moment_μB": 0, "highest_filled_orbital": {"eV": -0.52, "percent_on_the_guest": 0}, "lowest_empty_orbital": {"eV": 2.45, "percent_on_the_guest": 7}}, "-1": {"nearest_atoms_Å": {"As": [2.41, 2.41, 2.41], "Al": [2.98, 2.99, 3.0]}, "guest_off_its_site_Å": 1.36, "largest_move_of_a_host_atom_Å": 0.34, "the_cell's_moment_μB": 0, "highest_filled_orbital": {"eV": 0.6, "percent_on_the_guest": 30}, "lowest_empty_orbital": {"eV": 2.64, "percent_on_the_guest": 4}}}}}, "structure": {"host": {"relaxed_in": "r²SCAN", "relaxed_by": "our DFT code", "cell": {"a": 5.781}, "sites": [["In", "1a", 0, 0, 0], ["Al", "3c", 0, 0.5, 0.5], ["As", "4e", 0.2605, 0.2605, 0.2605]], "starting_structure": "an ordered model of a disordered alloy, made by putting other elements into a structure from the Materials Project or the Crystallography Open Database and relaxing it with the learned potential PET-OMat"}, "defect_in_r²SCAN": {"supercell_vectors_Å": [[-5.781, -5.781, 5.781], [-5.781, 5.781, 5.781], [-5.781, 0.0, -11.561]], "the_16_nearest_atoms_from_the_guest_by_charge_Å": {"+1": [["As", -1.38, 1.38, -1.38], ["As", 1.39, 1.38, 1.38], ["As", 1.39, -1.38, -1.39], ["As", -1.39, -1.39, 1.38], ["Al", 0.04, -2.86, 2.85], ["Al", -0.04, -2.85, -2.86], ["Al", -0.03, 2.85, 2.86], ["Al", -2.87, 2.85, 0.04], ["Al", -2.86, -2.86, -0.05], ["Al", 0.04, 2.85, -2.87], ["Al", 2.87, -0.04, 2.85], ["Al", -2.86, -0.04, -2.86], ["Al", 2.87, -2.86, 0.04], ["Al", 2.88, 2.85, -0.04], ["Al", -2.86, 0.04, 2.88], ["Al", 2.87, 0.04, -2.88]], "-1": [["As", -0.64, -0.62, 2.24], ["As", -0.63, 2.24, -0.64], ["As", 2.25, -0.63, -0.64], ["Al", -2.04, -2.04, 0.74], ["Al", 0.75, -2.04, -2.05], ["Al", -2.05, 0.76, -2.06], ["As", -3.52, -0.72, -0.73], ["As", -0.71, -0.71, -3.53], ["As", -0.72, -3.53, -0.73], ["As", 2.13, 2.15, 2.13], ["Al", 0.82, -2.06, 3.66], ["Al", -2.08, 3.66, 0.84], ["Al", 3.67, -2.06, 0.82], ["Al", 0.85, 3.65, -2.09], ["Al", -2.07, 0.84, 3.67], ["Al", 3.66, 0.84, -2.09]]}}}, "notes": {"on all the methods": ["Charges from +1 to −1 were calculated, in a supercell of 48 atoms whose images lie 10.0 Å apart. There, at one mean-value k-point, away from Γ, VASP relaxed 28 defect structures with PBEsol, and then, with r²SCAN, the best at each charge that the defect held. A relaxation stops, often at its first step in the second functional, once it is predicted to gain under 4 meV more in the first or 8 meV in the second (16 after its first step), and that gain is counted. One that runs out of steps may have up to 50 meV left. The size correction (after Kumagai and Oba) uses a static permittivity of 11.2. Of the structures in PBEsol, 16 began from random distortions, at charges of +1 and −1, and eleven of these came to no usable end. Where PBEsol left other forms near the best there, the lowest few were relaxed in r²SCAN too. Last, one in PBEsol began from the best structure of a nearby charge. That stage found no clearly lower state that is counted.", "Only the nearest neighbours are listed, so longer bonds may be left out.", "Every value leaves out spin–orbit coupling, which in r²SCAN narrows the host's gap by 0.10 eV (5%).", "The host was relaxed with its symmetry kept. On a coarser k-mesh that both codes took, VASP's gap with the supercell's PAW files differs from our DFT code's in HSE06 by +0.001 eV (+0.0%), and in DD-RSH-CAM by +0.015 eV (+0.7%).", "DD-RSH-CAM's share of exact exchange comes from the electronic permittivity in r²SCAN, and wasn't made self-consistent. Fitted to the screening in the random-phase approximation on r²SCAN's bands, its inverse range is 1.19 Å⁻¹.", "The search can still miss a lower structure. In 91 settled defects of a random sample, twelve further random starting structures at each charge that they held lowered the least energy at some Fermi level by over 0.1 eV in 11, in r²SCAN's first supercell. The median of those falls was 0.4 eV (17% of the gap), and the largest 1.9 eV. Counting unstable charges too, 27 of 424 states fell by over 0.1 eV. This record's values include no such further random structures.", "To scale any error here, 0.1 eV is 4.6% of this crystal's gap in HSE06. The tests and other runs of ours that the methods' notes cite mostly used earlier builds of the programs."], "on r²SCAN": ["Aligned by the mean electrostatic potential, HSE06's valence-band top lies 0.21 eV below r²SCAN's, and its conduction-band bottom 0.07 eV above r²SCAN's, whose gap is 1.87 eV with the supercell's settings. Unless it is said below, a deep level stays put while those edges move, so its depth changes by that edge's shift.", "With r²SCAN, VASP also relaxed the states that are stable or nearly so in a larger supercell, of 96 atoms whose images lie 14.2 Å apart, and corrected them likewise. That changed their energies by +0.05 eV at +1 and −0.05 eV at −1. The results include those changes, while the structures are the first cell's. Any other charge takes the change of the nearest one that was repeated. Counting from the valence-band top, the first cell alone gave (+1/0) shallow, about 0.055 eV from the conduction-band bottom by a hydrogen-like model; (0/−1) at 2.11 eV.", "The level (+1/−1) takes more than one electron at once, but there the charge 0 lies 0.04 eV higher by a hydrogen-like estimate, so near that a negative U isn't shown.", "At a charge of +1, it has 4 As at 2.40 Å, where In had 4 As at 2.61 Å. At a charge of −1, it has 3 As at 2.42 Å, where In had 4 As at 2.61 Å (of which 1 As is now 3.71 Å away), and lies 1.4 Å off the site.", "These energies put the crystal 11 meV per atom above its competing phases of other formulas, which is within the functional's error, so it is taken as level with them, which narrows the chemical potentials' range or fixes them.", "With the Fermi level less than 0.74 eV above the valence-band top its energy is below zero, so it would form until it had pushed the Fermi level back.", "The level (+1/−1) lies so near the conduction-band bottom that the charge −1 may not be stable.", "The chemical potentials rest on energies at 0 K in r²SCAN, by our DFT code, of the elements, the host and any competing phases, each relaxed within its symmetry and searched for lower magnetic states in small cells. Those phases were picked from lists of known and predicted crystals by earlier calculations and learned potentials' estimates, so one may have been missed. Unmeasured cells that seem to be only the host with a little of the guest weren't counted.", "The formation energy depends only on the difference between the two chemical potentials, and other pairs may give the same.", "The potentials depend on a compound of which our lists have no measured structure. If it isn't really so stable, the defect would usually cost less."], "on HSE06": ["Our DFT code then relaxed the perfect cell and two of the defect's structures in HSE06, on the same lattice. The perfect cell's atoms moved by up to 0.01 Å, which gained 0.00 eV, and the defect's structures were given the same moves beforehand. The valence-band top and the gap of 2.15 eV are HSE06's by our DFT code for the crystal's own cell, whose atoms were relaxed likewise, but on a k-mesh and with its symmetry kept. That hardly changed the gap.", "At each structure's end our DFT code searched for a lower electronic state, with the net spin free. The atoms were held in that search, so it can miss a state that is lower only once they have moved. For the states that count it found none more than 0.03 eV lower.", "With r²SCAN, VASP also relaxed the states that are stable or nearly so in a larger supercell, of 96 atoms whose images lie 14.2 Å apart, and corrected them likewise. That changed their energies by +0.05 eV at +1 and −0.05 eV at −1. HSE06 wasn't run in that cell, and its energies at those charges are given the same changes. Any other charge takes the change of the nearest one that was repeated.", "As the Fermi level rises through the gap, the defect's charge goes from +1 to −1. (+1/−1) lies 2.04 eV above the valence-band top and 0.11 eV below the conduction-band bottom. It takes more than one electron at once, but there the charge 0 lies 0.05 eV higher by a hydrogen-like estimate, so near that a negative U isn't shown.", "Counting from the valence-band top, the study from r²SCAN's energies, in the same gap, has (+1/−1) at 2.05 eV.", "At a charge of +1, it has 4 As at 2.40 Å, where In had 4 As at 2.60 Å. At a charge of −1, it has 3 As at 2.41 Å, where In had 4 As at 2.60 Å (of which 1 As is now 3.65 Å away), and lies 1.4 Å off the site.", "The defect's own relaxation in HSE06 gained 0.00 eV at +1 and 0.02 eV at −1.", "The level (+1/−1) lies so near the conduction-band bottom that the charge −1 may not be stable."], "on DD-RSH-CAM": ["Our DFT code then relaxed the perfect cell and two of the defect's structures in DD-RSH-CAM, on the same lattice. The perfect cell's atoms hardly moved. The valence-band top and the gap of 2.26 eV are DD-RSH-CAM's by our DFT code for the crystal's own cell, whose atoms were relaxed likewise, but on a k-mesh and with its symmetry kept. That hardly changed the gap. DD-RSH-CAM's share of exact exchange falls from 100% at short range to 11% at long range, which is the inverse of the crystal's electronic permittivity, and is half way between at 0.4 Å.", "At each structure's end our DFT code searched for a lower electronic state, with the net spin free. The atoms were held in that search, so it can miss a state that is lower only once they have moved. For the states that count it found none more than 0.03 eV lower.", "With r²SCAN, VASP also relaxed the states that are stable or nearly so in a larger supercell, of 96 atoms whose images lie 14.2 Å apart, and corrected them likewise. That changed their energies by +0.05 eV at +1 and −0.05 eV at −1. DD-RSH-CAM wasn't run in that cell, and its energies at those charges are given the same changes. Any other charge takes the change of the nearest one that was repeated.", "As the Fermi level rises through the gap, the defect's charge goes from +1 to −1. (+1/−1) lies 2.11 eV above the valence-band top and 0.15 eV below the conduction-band bottom. It takes more than one electron at once, but there the charge 0 lies 0.09 eV higher by a hydrogen-like estimate, so near that a negative U isn't shown.", "Counting from the valence-band top, the study from r²SCAN's energies, in HSE06's gap of 2.2 eV, has (+1/−1) at 2.05 eV. That puts (+1/−1) 0.10 eV below HSE06's conduction-band bottom.", "At a charge of +1, it has 4 As at 2.40 Å, where In had 4 As at 2.61 Å. At a charge of −1, it has 3 As at 2.41 Å, where In had 4 As at 2.61 Å (of which 1 As is now 3.63 Å away), and lies 1.4 Å off the site.", "The defect's own relaxation in DD-RSH-CAM gained 0.00 eV at +1 and 0.02 eV at −1."]}, "run_times": ["HSE06 single point, with a search for lower states, in our DFT code (48 atoms): 124 s on 8 vCPUs (AMD EPYC).", "HSE06 relaxation, with a search for lower states, in our DFT code, 3 runs (48 atoms): 80 to 506 s each on 8 vCPUs (AMD EPYC, Intel Xeon).", "HSE06 band edges of the host in our DFT code, 2 runs (8 atoms): 7 to 12 s each on 16 vCPUs (AMD EPYC).", "HSE06 relaxation of the host's own cell in our DFT code (8 atoms): 13 s on 8 vCPUs (AMD EPYC).", "DD-RSH-CAM single point, with a search for lower states, in our DFT code (48 atoms): 121 s on 8 vCPUs (AMD EPYC).", "DD-RSH-CAM relaxation, with a search for lower states, in our DFT code, 3 runs (48 atoms): 56 to 232 s each on 8 vCPUs (AMD EPYC, Intel Xeon).", "DD-RSH-CAM band edges of the host in our DFT code, 2 runs (8 atoms): 8 to 15 s each on 16 vCPUs (AMD EPYC).", "DD-RSH-CAM relaxation of the host's own cell in our DFT code (8 atoms): 19 s on 8 vCPUs (AMD EPYC).", "HSE06 single point of a reference in our DFT code, 2 runs (1 to 2 atoms): 7 to 15 s each on 8 vCPUs (AMD EPYC).", "r²SCAN single point, with a search for lower states, in our DFT code, 3 runs (48 atoms): 37 to 52 s each on 8 vCPUs (AMD EPYC, Intel Xeon).", "r²SCAN single point of a reference in our DFT code, 2 runs (1 to 2 atoms): 2 to 3 s each on 8 vCPUs (AMD EPYC)."]}